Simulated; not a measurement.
{"formula": "CuAlTe2", "space_group": "Pm", "property": "infrared spectrum", "method": {"name": "r²SCAN+rVV10, from the harmonic vibrations at Γ and the Born charges, with the response to a field in r²SCAN", "program": "dft", "known_error": "In our tests of r²SCAN on 200 measured infrared and Raman lines of 41 crystals, half of the frequencies were within 1.6% and nine in ten within 7%, soft ones worst, but no intensity was compared with a measurement."}, "notes": ["By symmetry, the optical modes are 6A′ + 3A″, seen in both Raman and infrared spectra.", "Only a few kinds of bond are examined in naming a mode's motion, so it may also stretch others.", "The lines are at their harmonic, transverse frequencies. Stability away from Γ wasn't calculated. Intensities are areas, averaged over directions and for a mole of the formula as it's written. A relative one has the largest as 100. Brackets give the direction of the field that is absorbed. Only the main shares of the kinetic energy are given.", "The values leave out spin–orbit coupling.", "The remaining notes are on the crystal's structure and ground state.", "r²SCAN+rVV10 puts Cu's and Ag's filled d levels too high, so such a compound's gap is typically 0.6 to 1.1 eV too narrow, and can close.", "With spin–orbit coupling a gap in r²SCAN+rVV10 is usually too narrow, so it needn't be nearer the real one than the gap without."], "caution": "Some of these results are doubtful; see the notes after them.", "values": {"infrared_active_lines": 9, "strongest_line_cm-1": 258, "its_intensity_km_per_mol": 328, "total_intensity_km_per_mol": 766, "highest_polar_longitudinal_frequency_cm-1": 356, "lines": [{"frequency_cm-1": 21, "symmetry": "A″ (∥ b)", "relative_intensity": 0, "raman_active": true, "kinetic_energy": "Te 68%, Cu 26%"}, {"frequency_cm-1": 36, "symmetry": "A′ (⊥ b)", "relative_intensity": 0, "raman_active": true, "kinetic_energy": "Te 69%, Cu 24%"}, {"frequency_cm-1": 119, "symmetry": "A′ (⊥ b)", "relative_intensity": 7, "raman_active": true, "kinetic_energy": "Cu 60%, Te 37%", "motion": "stretches Cu–Te"}, {"frequency_cm-1": 125, "symmetry": "A″ (∥ b)", "relative_intensity": 9, "raman_active": true, "kinetic_energy": "Cu 55%, Te 44%", "motion": "stretches Cu–Te"}, {"frequency_cm-1": 145, "symmetry": "A′ (⊥ b)", "relative_intensity": 2, "raman_active": true, "kinetic_energy": "Cu 74%, Te 21%", "motion": "stretches Cu–Te"}, {"frequency_cm-1": 153, "symmetry": "A′ (⊥ b)", "relative_intensity": 0, "raman_active": true, "kinetic_energy": "Te 98%"}, {"frequency_cm-1": 258, "symmetry": "A″ (∥ b)", "relative_intensity": 100, "raman_active": true, "kinetic_energy": "Al 85%", "motion": "stretches Al–Te"}, {"frequency_cm-1": 258, "symmetry": "A′ (⊥ b)", "relative_intensity": 100, "raman_active": true, "kinetic_energy": "Al 85%", "motion": "stretches Al–Te"}, {"frequency_cm-1": 351, "symmetry": "A′ (⊥ b)", "relative_intensity": 15, "raman_active": true, "kinetic_energy": "Al 86%", "motion": "stretches Al–Te"}]}, "structure": {"cell": {"a": 4.091, "b": 4.085, "c": 6.309, "beta": 90.81}, "sites": [["Cu", "1a", 0, 0, 0], ["Al", "1b", 0.4561, 0.5, 0.9987], ["Te", "1a", 0.4845, 0, 0.7301], ["Te", "1b", 0.9565, 0.5, 0.2677]], "relaxed_in": "r²SCAN+rVV10", "starting_structure": "a calculated one from the Alexandria database"}, "ground_state": {"method": "r²SCAN+rVV10", "program": "dft", "energy_above_hull_meV_per_atom": 55, "magnetic_order": "none"}, "notes_on_the_results": {"notes": ["The second strongest line, at 258 cm⁻¹, is 100% as strong as the strongest, so a small error could make them change places.", "The Born charges, as means over directions and each element's atoms, are 0.49 for Cu, 2.29 for Al and −1.39 for Te. A line's dipole needn't follow from the mean Born charges, since their principal values run from 1.05 to 2.92 for Al and from −2.06 to −0.74 for Te.", "The stiffness against its softest strain is too small, or too uncertain, to tell whether the structure is mechanically stable.", "The remaining notes are on the crystal's structure and ground state.", "The crystal lies 55 meV per atom above another structure of this formula, a measured one (COD 1542203) in space group I-42d."]}, "run_times": {"this_property": ["r²SCAN+rVV10 finite-difference Γ-point phonons with their ground state (4 atoms, 216 k-points): 34 s on 16 vCPUs (AMD EPYC).", "r²SCAN DFPT permittivity and Born charges with their ground state (4 atoms, 216 k-points, 1,000-point k-mesh for the density and further k-points of its own for the field's response): 34 s on 16 vCPUs (AMD EPYC).", "Together these used 18 vCPU-minutes."]}}